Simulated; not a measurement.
{"formula": "La2W2O9", "space_group": "P-1", "property": "vacancy", "of": {"defect": "La vacancy", "site": ["La", "2i", 0.3427, 0.8486, 0.742], "charge": 0}, "method": {"name": "r²SCAN supercell, relaxed in a fixed cell", "program": "dft", "known_error": "In 25 pure metals the vacancy's energy was 0.3 eV from the measured one on average and up to 1.1 eV off, and five vacancies other than O's in compounds with a gap were 0.2 to 1.1 eV too low; no alloy or metallic compound was checked, and of magnetic compounds only two oxides, whose O vacancies were 0.3 and 0.9 eV too high."}, "notes": ["Those differ slightly, which adds to the error of any difference between the runs, and can by itself fail a check.", "It is in a supercell of 104 atoms that repeats every 10.8 Å.", "In the compound the chemical potential of La is at most its element's, and wherever it is lower, the vacancy costs less by as much.", "Only the neutral defect was calculated, though in a crystal with a gap a charged one may cost less.", "An element's sites are numbered in the order in which the structure lists them.", "The values leave out spin–orbit coupling.", "The remaining notes are on the crystal's structure and ground state.", "In a wide-gap oxide of Ti, V, Nb, Ta, Mo or W, the gap in r²SCAN is typically 0 to 15% below the measured edge of absorption, by our tests."], "structure": {"cell": {"a": 7.048, "b": 7.292, "c": 7.304, "alpha": 70.42, "beta": 83.41, "gamma": 84.98}, "sites": [["La", "2i", 0.124, 0.4123, 0.2708], ["La", "2i", 0.3427, 0.8486, 0.742], ["W", "2i", 0.2219, 0.9385, 0.2711], ["W", "2i", 0.3435, 0.3543, 0.7971], ["O", "2i", 0.0091, 0.0955, 0.2288], ["O", "2i", 0.1581, 0.7459, 0.4909], ["O", "2i", 0.1545, 0.354, 0.65], ["O", "2i", 0.1818, 0.5282, 0.9038], ["O", "2i", 0.2275, 0.8181, 0.0887], ["O", "2i", 0.3127, 0.0899, 0.4166], ["O", "2i", 0.3564, 0.1973, 0.0544], ["O", "2i", 0.4786, 0.4649, 0.292], ["O", "2i", 0.4873, 0.1542, 0.7233]], "relaxed_in": "r²SCAN", "starting_structure": "a measured one from the Crystallography Open Database"}, "values": {"formation_energy_with_its_atom_put_in_its_element_eV": 13.45, "the_same_with_no_atom_moved_eV": 16.57, "element_as": "double hcp La (space group P6_3/mmc)", "change_of_net_moment_muB": 1.0}, "ground_state": {"method": "r²SCAN", "program": "dft", "energy_above_hull_meV_per_atom": 0, "magnetic_order": "none"}, "notes_on_the_results": {"notes": ["Of the sites that DFT relaxed, the cheapest is La2.", "Relaxing moves the nearest atoms: 9 O by between 0.29 Å inwards and 0.35 Å outwards. That counts only the distance from the site, and the whole move is up to 1.09 Å. The distances that shorten by 0.4 Å or more, to under 3.6 Å, are 1 O–O from 2.86 to 1.31 Å, 1 O–W from 3.91 to 3.09 Å, 1 O–W from 4.16 to 3.31 Å and 1 O–O from 4.21 to 3.38 Å.", "The crystal's gap in r²SCAN is 3.47 eV, and the vacancy leaves 1.0 empty states in it, about 1.8 eV above the valence band. Its filled levels lie up to about 0.2 eV above the valence band.", "A learned potential (PET-OMat) gave DFT its first guesses. It also pushed the atoms around this vacancy to look for other minima, and the lowest that it reached in that way led DFT to the form that counts. Such a search can miss a still lower one. Eight further starting structures for DFT had a new bond between two of the vacancy's anions. Those gave no clearly lower form. Also relaxed: La1 from a starting structure with bonded anions, 0.62 eV higher (its largest move is O's 1.12 Å and its shortest new contact is O–O at 1.32 Å); La2 from its first guess, 0.81 eV higher (its largest move is O's 1.16 Å and its shortest new contact is O–O at 1.48 Å); La1 from a pushed guess, 0.97 eV higher (its largest move is O's 0.88 Å and its shortest new contact is O–O at 1.46 Å); La2 from a starting structure with bonded anions, 0.98 eV higher; La1 from a starting structure with bonded anions, 1.02 eV higher; La2 from a starting structure with bonded anions, 1.06 eV higher; La2 from a starting structure with bonded anions, 1.10 eV higher; La2 from a starting structure with bonded anions, 1.16 eV higher; La1 from a starting structure with bonded anions, 1.24 eV higher; La1 from its first guess, 1.30 eV higher."]}, "run_times": {"this_property": ["The learned potential PET-OMat, relaxations of a supercell with a vacancy (103 atoms, 2 defect positions): 6.2 min on 16 vCPUs (AMD EPYC).", "r²SCAN relaxation in a fixed cell, 29 runs (8 k-points): from 83 s (104 atoms, 7 steps) to 22 min (103 atoms, spin-polarised, 12 steps) on 16 vCPUs, summing to 2.6 h.", "r²SCAN single point, 32 runs: from 12 s (26 atoms, 48 k-points) to 5.3 min (103 atoms, 8 k-points, spin-polarised) on 16 vCPUs, summing to 61 min.", "r²SCAN single point (26 atoms, 32 k-points): 17 s on 4 vCPUs (AMD EPYC).", "r²SCAN single point, 4 runs (103 atoms, 8 k-points, spin-polarised): 4.8 to 5.7 min each on 16 vCPUs (AMD EPYC), summing to 22 min.", "Together these used 65 vCPU-hours.", "Its runs, timed or not, include those on the perfect crystal, but not any shared ones behind its element's energy."]}}